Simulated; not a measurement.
{"formula": "NbV2Sn", "space_group": "P4/mmm", "property": "magnetic ground state among collinear orders", "method": {"name": "r²SCAN", "program": "dft", "known_error": "On metals of V to Ni other than oxides and halides in our tests, it told rightly whether a magnet has a net moment or is an antiferromagnet in 82 of 96, made strong magnets' net moments 14% too large on average, and gave moments to 13 of 22 that have no magnetic order. Its competing phases and elements may have used any of our builds. Put on one zero, their energies agreed within 0.13 meV per atom in nine of ten, but about one magnetic run in fifty ended in another state."}, "notes": ["The moments are spins alone, and a site's is that within a sphere whose radius is about 0.4 of its atom's shortest bond.", "The values with spin–orbit coupling rest on a further run, with no atom moved and the spins started along c. All the others leave it out.", "Plain r²SCAN's moments in the antiferromagnetic metals that we tested were about right where the measured ones are large, but 1 to 2 μB too high where those are about 2 μB or less. Plain r²SCAN also gives moments, small or large, to many metals that have no magnetic order."], "caution": "Some of these results are doubtful; see the notes after them.", "values": {"magnetic_order": "antiferromagnetic", "kind_of_order_is_decided_in_this_method": true, "net_moment_μB_per_formula_unit": 0.0, "site_moments_μB": {"V": [1.5, -1.5]}, "with_spin_orbit": {"sizes_of_spin_moments_μB": {"V": 1.5}}, "without_it_on_the_same_k_points": {"sizes_of_spin_moments_μB": {"V": 1.51}}, "list_of_orders": [{"order": "the ground state's order (spins opposed in all of the V–V pairs at 3.06 Å and all at 3.51 Å)", "energy_meV_per_magnetic_atom": -57}, {"order": "spins opposed in all of the V–V pairs at 3.06 Å and none at 3.51 Å (1.0 μB on V)", "energy_meV_per_magnetic_atom": -1.3}, {"order": "parallel spins (0.3 μB on Nb and 1.0 μB on V)", "energy_meV_per_magnetic_atom": 0}]}, "structure": {"cell": {"a": 4.363, "c": 3.479}, "sites": [["Nb", "1a", 0, 0, 0], ["V", "2e", 0, 0.5, 0.5], ["Sn", "1c", 0.5, 0.5, 0]], "relaxed_in": "r²SCAN", "starting_structure": "a calculated one from the Alexandria database"}, "ground_state": {"method": "r²SCAN", "program": "dft", "energy_above_hull_meV_per_atom": 35}, "notes_on_the_results": {"notes": ["By their coarse meshes of k-points, the list's energies can be several meV off.", "Spins are opposed in all of the V–V pairs at 3.08 Å and in all at 3.48 Å.", "This is the lowest state found from nine collinear starts. The list's distances and energies, per V, are from rougher runs with fewer k-points, on the structure relaxed from parallel spins. With the two compared states relaxed and with the full k-points, this state lies 58 meV per V below parallel spins. The list leaves out further states, from +19.0 up."]}}